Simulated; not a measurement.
{"material": "CuPd(110) on OsO₂(101) (rutile structure)", "family": "metal films on metallic oxides", "design": {"metal": "CuPd(110)", "substrate": "OsO2(101)"}, "interface": "CuPd(110) on OsO₂(101) (rutile structure)", "metal_structure": "caesium chloride", "model": "A clean film on a clean face, at 0 K. It is strained to a common cell with at least six of its atoms to a layer, and never to a smaller one or a multiple of that, even where the two lattices match, so it usually meets the face at many different sites. The work of adhesion is the work to part them, or twice the metal's surface energy if that is less. The contact angle follows from it by the Young–Dupré equation.", "method": "r²SCAN+rVV10 with PAW at 450 eV, in the DFT code. The learned potential PET-MAD searched for the face's reconstruction and the film's placing, and DFT relaxed the lowest that it found, with the ceramic's lower half held and the film's outer layers rigid. There is no dipole correction. Each material's crystal and surface energy, and an insulator's band edges, were calculated once beforehand, and aren't among this design's timed runs.", "check_against_measurements": {"summary": "No measurement of wetting was found for these crystals, so the values are unchecked. On insulating oxides and halides, the same method's changes were 0.73 J/m² off, against 0.84 for predicting none.", "properties": {}}, "known_limit": "There is no Hubbard U, and no spin unless the metal is a magnet, so the oxide's metal ions at the cut face may be poorly described.", "warnings": ["The film is perfectly ordered, and none of its elements is let gather at a face. Its contact angle is only formal."], "work_of_adhesion_J_per_m2": 2.0, "work_to_part_J_per_m2": 2.0, "work_to_part_before_sides_relax_J_per_m2": 2.44, "work_to_part_by_PET_MAD_J_per_m2": 1.46, "given_back_as_sides_relax_J_per_m2": {"film": 0.14, "ceramic": 0.31}, "contact_angle_degrees": 89, "metal_surface_energy_J_per_m2": 1.95, "ceramic_surface_energy_mean_of_both_faces_J_per_m2": 1.96, "first_layer_above_highest_ceramic_atom_angstrom": 1.76, "first_layer_to_nearest_ceramic_atom": {"Cu–O": {"least_angstrom": 1.93, "mean_angstrom": 2.35, "film_atoms": 8, "film_atoms_near_the_least": 3, "near_means_within_angstrom": 0.35}, "Cu–Os": {"least_angstrom": 2.65, "mean_angstrom": 2.8, "film_atoms": 8, "film_atoms_near_the_least": 7, "near_means_within_angstrom": 0.35}, "Pd–O": {"least_angstrom": 2.1, "mean_angstrom": 2.35, "film_atoms": 8, "film_atoms_near_the_least": 5, "near_means_within_angstrom": 0.35}, "Pd–Os": {"least_angstrom": 2.65, "mean_angstrom": 2.77, "film_atoms": 8, "film_atoms_near_the_least": 8, "near_means_within_angstrom": 0.35}}, "in_the_top_angstrom_of_a_cell_of_the_bare_face": "2 O and 2 Os", "area_angstrom2": 97.6, "film_principal_strains": [0.0151, -0.0341], "angle_as_laid_between_film_shortest_in_plane_bond_and_face_shortest_repeat_degrees": 15.3, "k_mesh": [3, 3, 1], "crystals": ["OsO₂ is indexed in P42/mnm, with a = 4.453 Å, c = 3.190 Å, as DFT relaxed it. It started from the Crystallography Open Database's entry 9007542, which PET-MAD relaxed first.", "CuPd is indexed in Pm-3m, with a = 2.966 Å, as DFT relaxed it. It started from the Crystallography Open Database's entry 9008813, which PET-MAD relaxed first."], "structure_relaxed_by_PET_MAD": {"cell_angstrom": [[0.0, -8.906, 0.0], [10.956, -4.453, 0.0], [0.0, 0.0, 28.322]], "elements": ["O", "O", "O", "O", "O", "O", "O", "O", "Os", "Os", "Os", "Os", "Os", "Os", "Os", "Os", "O", "O", "O", "O", "O", "O", "O", "O", "O", "O", "O", "O", "O", "O", "O", "O", "Os", "Os", "Os", "Os", "Os", "Os", "Os", "Os", "O", "O", "O", "O", "O", "O", "O", "O", "O", "O", "O", "O", "O", "O", "O", "O", "Os", "Os", "Os", "Os", "Os", "Os", "Os", "Os", "O", "O", "O", "O", "O", "O", "O", "O", "O", "O", "O", "O", "O", "O", "O", "O", "Os", "Os", "Os", "Os", "Os", "Os", "Os", "Os", "O", "O", "O", "O", "O", "O", "O", "O", "Pd", "Pd", "Pd", "Pd", "Pd", "Pd", "Pd", "Pd", "Cu", "Cu", "Cu", "Cu", "Cu", "Cu", "Cu", "Cu", "Pd", "Pd", "Pd", "Pd", "Pd", "Pd", "Pd", "Pd", "Cu", "Cu", "Cu", "Cu", "Cu", "Cu", "Cu", "Cu", "Pd", "Pd", "Pd", "Pd", "Pd", "Pd", "Pd", "Pd", "Cu", "Cu", "Cu", "Cu", "Cu", "Cu", "Cu", "Cu", "Pd", "Pd", "Pd", "Pd", "Pd", "Pd", "Pd", "Pd", "Cu", "Cu", "Cu", "Cu", "Cu", "Cu", "Cu", "Cu"], "positions_angstrom": [[0.62, -5.778, 5.5], [0.62, -1.325, 5.5], [6.098, -5.778, 5.5], [6.098, -10.231, 5.5], [3.359, -5.355, 5.5], [3.359, -9.808, 5.5], [8.837, -5.355, 5.5], [8.837, -9.808, 5.5], [1.844, -9.009, 6.219], [1.844, -4.556, 6.219], [7.322, -9.009, 6.219], [7.322, -4.556, 6.219], [4.583, -6.577, 6.219], [4.583, -2.124, 6.219], [10.061, -6.577, 6.219], [10.061, -11.03, 6.219], [2.92, -7.563, 7.008], [2.92, -3.11, 7.008], [8.398, -7.563, 7.008], [8.398, -12.016, 7.008], [0.18, -8.023, 7.008], [0.18, -3.57, 7.008], [5.659, -8.023, 7.008], [5.659, -3.57, 7.008], [4.258, -5.833, 8.004], [4.258, -10.286, 8.004], [9.736, -5.833, 8.004], [9.736, -10.286, 8.004], [1.519, -5.3, 8.004], [1.519, -0.847, 8.004], [6.997, -5.3, 8.004], [6.997, -9.753, 8.004], [5.385, -8.896, 8.779], [5.385, -4.443, 8.779], [10.863, -8.896, 8.779], [10.863, -4.443, 8.779], [2.646, -6.69, 8.779], [2.646, -2.237, 8.779], [8.124, -6.69, 8.779], [8.124, -11.144, 8.779], [1.02, -7.534, 9.588], [1.02, -3.08, 9.588], [6.498, -7.534, 9.588], [6.498, -3.08, 9.588], [3.759, -8.052, 9.588], [3.759, -3.599, 9.588], [9.237, -8.052, 9.588], [9.237, -12.506, 9.588], [2.447, -5.827, 10.579], [2.446, -1.384, 10.579], [7.924, -5.833, 10.579], [7.92, -10.294, 10.579], [5.179, -5.295, 10.587], [5.182, -9.756, 10.574], [10.667, -5.301, 10.577], [10.663, -9.753, 10.581], [3.568, -8.906, 11.379], [3.554, -4.447, 11.4], [9.036, -8.921, 11.39], [9.048, -4.447, 11.377], [0.834, -6.671, 11.389], [0.824, -2.234, 11.388], [6.297, -6.675, 11.398], [6.296, -11.135, 11.381], [4.674, -7.501, 12.161], [4.677, -3.055, 12.167], [10.145, -7.509, 12.134], [10.16, -11.938, 12.158], [1.937, -8.089, 12.142], [1.93, -3.623, 12.183], [7.399, -8.104, 12.145], [7.414, -3.637, 12.128], [0.662, -5.827, 13.184], [0.616, -1.403, 13.171], [6.097, -5.82, 13.199], [6.1, -10.276, 13.153], [3.353, -5.28, 13.184], [3.371, -9.773, 13.145], [8.841, -5.314, 13.129], [8.848, -9.751, 13.188], [1.756, -8.952, 13.981], [1.75, -4.448, 14.078], [7.186, -8.894, 13.996], [7.241, -4.429, 13.982], [4.442, -6.651, 14.016], [4.497, -2.203, 14.024], [9.922, -6.704, 13.965], [10.014, -11.128, 14.024], [2.915, -7.6, 14.621], [2.906, -3.02, 14.652], [8.342, -7.521, 14.555], [8.449, -12.01, 14.538], [0.217, -8.082, 14.637], [0.13, -3.591, 14.645], [5.608, -8.039, 14.66], [5.705, -3.545, 14.608], [6.288, -13.169, 16.533], [4.87, -9.432, 16.21], [14.58, -18.74, 16.313], [10.506, -15.826, 16.552], [8.967, -11.933, 16.59], [7.85, -16.945, 16.577], [13.117, -14.724, 16.277], [11.862, -10.718, 16.289], [8.424, -14.43, 16.293], [7.042, -10.439, 16.433], [5.665, -15.71, 16.408], [12.585, -17.258, 16.669], [11.059, -13.292, 16.453], [9.763, -9.534, 16.372], [4.159, -11.792, 16.642], [13.86, -12.278, 16.559], [7.002, -15.028, 18.541], [5.648, -11.127, 18.586], [4.278, -7.24, 18.609], [11.098, -17.823, 18.614], [9.75, -13.914, 18.556], [8.39, -10.003, 18.612], [13.855, -16.702, 18.724], [12.488, -12.814, 18.601], [7.673, -12.544, 18.656], [6.297, -8.647, 18.51], [4.913, -13.663, 18.593], [11.843, -15.283, 18.601], [10.47, -11.396, 18.556], [9.085, -16.385, 18.677], [14.542, -14.2, 18.481], [13.169, -19.208, 18.52], [6.324, -13.078, 20.725], [4.955, -9.182, 20.725], [14.542, -18.645, 20.725], [10.433, -15.862, 20.725], [9.064, -11.965, 20.725], [7.694, -16.975, 20.725], [13.172, -14.748, 20.725], [11.802, -10.852, 20.725], [8.379, -14.47, 20.725], [7.009, -10.574, 20.725], [5.64, -15.583, 20.725], [12.487, -17.253, 20.725], [11.118, -13.357, 20.725], [9.748, -9.46, 20.725], [4.27, -11.687, 20.725], [13.857, -12.243, 20.725], [7.009, -15.027, 22.822], [5.64, -11.13, 22.822], [4.27, -7.234, 22.822], [11.118, -17.81, 22.822], [9.748, -13.913, 22.822], [8.379, -10.017, 22.822], [13.857, -16.697, 22.822], [12.487, -12.8, 22.822], [7.694, -12.522, 22.822], [6.324, -8.625, 22.822], [4.955, -13.635, 22.822], [11.802, -15.305, 22.822], [10.433, -11.408, 22.822], [9.064, -16.418, 22.822], [14.542, -14.192, 22.822], [13.172, -19.202, 22.822]]}, "structure_relaxed_by_DFT": {"cell_angstrom": [[0.0, -8.906, 0.0], [10.956, -4.453, 0.0], [0.0, 0.0, 28.322]], "elements": ["O", "O", "O", "O", "O", "O", "O", "O", "Os", "Os", "Os", "Os", "Os", "Os", "Os", "Os", "O", "O", "O", "O", "O", "O", "O", "O", "O", "O", "O", "O", "O", "O", "O", "O", "Os", "Os", "Os", "Os", "Os", "Os", "Os", "Os", "O", "O", "O", "O", "O", "O", "O", "O", "O", "O", "O", "O", "O", "O", "O", "O", "Os", "Os", "Os", "Os", "Os", "Os", "Os", "Os", "O", "O", "O", "O", "O", "O", "O", "O", "O", "O", "O", "O", "O", "O", "O", "O", "Os", "Os", "Os", "Os", "Os", "Os", "Os", "Os", "O", "O", "O", "O", "O", "O", "O", "O", "Pd", "Pd", "Pd", "Pd", "Pd", "Pd", "Pd", "Pd", "Cu", "Cu", "Cu", "Cu", "Cu", "Cu", "Cu", "Cu", "Pd", "Pd", "Pd", "Pd", "Pd", "Pd", "Pd", "Pd", "Cu", "Cu", "Cu", "Cu", "Cu", "Cu", "Cu", "Cu", "Pd", "Pd", "Pd", "Pd", "Pd", "Pd", "Pd", "Pd", "Cu", "Cu", "Cu", "Cu", "Cu", "Cu", "Cu", "Cu", "Pd", "Pd", "Pd", "Pd", "Pd", "Pd", "Pd", "Pd", "Cu", "Cu", "Cu", "Cu", "Cu", "Cu", "Cu", "Cu"], "positions_angstrom": [[0.62, -5.778, 5.5], [0.62, -1.325, 5.5], [6.098, -5.778, 5.5], [6.098, -10.231, 5.5], [3.359, -5.355, 5.5], [3.359, -9.808, 5.5], [8.837, -5.355, 5.5], [8.837, -9.808, 5.5], [1.844, -9.009, 6.219], [1.844, -4.556, 6.219], [7.322, -9.009, 6.219], [7.322, -4.556, 6.219], [4.583, -6.577, 6.219], [4.583, -2.124, 6.219], [10.061, -6.577, 6.219], [10.061, -11.03, 6.219], [2.92, -7.563, 7.008], [2.92, -3.11, 7.008], [8.398, -7.563, 7.008], [8.398, -12.016, 7.008], [0.18, -8.023, 7.008], [0.18, -3.57, 7.008], [5.659, -8.023, 7.008], [5.659, -3.57, 7.008], [4.258, -5.833, 8.004], [4.258, -10.286, 8.004], [9.736, -5.833, 8.004], [9.736, -10.286, 8.004], [1.519, -5.3, 8.004], [1.519, -0.847, 8.004], [6.997, -5.3, 8.004], [6.997, -9.753, 8.004], [5.385, -8.896, 8.779], [5.385, -4.443, 8.779], [10.863, -8.896, 8.779], [10.863, -4.443, 8.779], [2.646, -6.69, 8.779], [2.646, -2.237, 8.779], [8.124, -6.69, 8.779], [8.124, -11.144, 8.779], [1.02, -7.534, 9.588], [1.02, -3.08, 9.588], [6.498, -7.534, 9.588], [6.498, -3.08, 9.588], [3.759, -8.052, 9.588], [3.759, -3.599, 9.588], [9.237, -8.052, 9.588], [9.237, -12.506, 9.588], [2.423, -5.827, 10.578], [2.423, -1.384, 10.584], [7.907, -5.83, 10.58], [7.895, -10.292, 10.582], [5.159, -5.297, 10.588], [5.164, -9.756, 10.577], [10.646, -5.298, 10.58], [10.638, -9.754, 10.584], [3.54, -8.909, 11.381], [3.522, -4.45, 11.397], [8.999, -8.922, 11.395], [9.019, -4.442, 11.372], [0.801, -6.673, 11.386], [0.788, -2.232, 11.39], [6.271, -6.673, 11.397], [6.264, -11.137, 11.378], [4.637, -7.5, 12.154], [4.641, -3.069, 12.164], [10.105, -7.517, 12.138], [10.125, -11.951, 12.154], [1.909, -8.084, 12.141], [1.897, -3.61, 12.172], [7.361, -8.093, 12.147], [7.38, -3.625, 12.125], [0.575, -5.815, 13.163], [0.535, -1.385, 13.175], [6.038, -5.817, 13.192], [6.021, -10.279, 13.142], [3.27, -5.297, 13.174], [3.315, -9.765, 13.154], [8.768, -5.312, 13.117], [8.767, -9.759, 13.194], [1.685, -8.952, 13.982], [1.661, -4.463, 14.06], [7.102, -8.93, 14.019], [7.187, -4.446, 13.99], [4.375, -6.643, 14.006], [4.433, -2.204, 14.022], [9.83, -6.68, 13.969], [9.94, -11.106, 14.035], [2.837, -7.586, 14.62], [2.861, -3.088, 14.622], [8.279, -7.564, 14.56], [8.396, -12.032, 14.571], [0.165, -8.053, 14.647], [0.075, -3.553, 14.634], [5.547, -7.998, 14.664], [5.662, -3.528, 14.633], [6.276, -13.153, 16.544], [4.877, -9.415, 16.237], [14.596, -18.725, 16.32], [10.495, -15.84, 16.525], [8.964, -11.964, 16.595], [7.831, -16.978, 16.564], [13.141, -14.686, 16.279], [11.887, -10.664, 16.227], [8.406, -14.452, 16.234], [7.037, -10.478, 16.366], [5.69, -15.698, 16.377], [12.624, -17.209, 16.639], [11.054, -13.295, 16.43], [9.748, -9.563, 16.33], [4.154, -11.777, 16.629], [13.863, -12.241, 16.534], [7.009, -15.03, 18.51], [5.663, -11.123, 18.548], [4.283, -7.244, 18.562], [11.101, -17.825, 18.549], [9.752, -13.928, 18.52], [8.39, -10.011, 18.566], [13.864, -16.701, 18.695], [12.49, -12.809, 18.56], [7.679, -12.557, 18.635], [6.302, -8.649, 18.493], [4.924, -13.669, 18.579], [11.846, -15.281, 18.558], [10.474, -11.394, 18.512], [9.084, -16.39, 18.634], [14.546, -14.205, 18.474], [13.17, -19.208, 18.484], [6.328, -13.081, 20.673], [4.958, -9.184, 20.673], [14.545, -18.647, 20.673], [10.436, -15.864, 20.673], [9.067, -11.968, 20.673], [7.697, -16.977, 20.673], [13.175, -14.751, 20.673], [11.806, -10.854, 20.673], [8.382, -14.472, 20.673], [7.012, -10.576, 20.673], [5.643, -15.586, 20.673], [12.49, -17.256, 20.673], [11.121, -13.359, 20.673], [9.752, -9.463, 20.673], [4.274, -11.689, 20.673], [13.86, -12.246, 20.673], [7.012, -15.029, 22.77], [5.643, -11.133, 22.77], [4.274, -7.236, 22.77], [11.121, -17.812, 22.77], [9.752, -13.916, 22.77], [8.382, -10.019, 22.77], [13.86, -16.699, 22.77], [12.491, -12.802, 22.77], [7.697, -12.524, 22.77], [6.328, -8.628, 22.77], [4.958, -13.638, 22.77], [11.806, -15.308, 22.77], [10.436, -11.411, 22.77], [9.067, -16.421, 22.77], [14.545, -14.194, 22.77], [13.175, -19.204, 22.77]]}, "run_times": ["search of a film's placings with PET-MAD (160 atoms): 127 s on 16 vCPUs (AMD EPYC).", "r²SCAN+rVV10 relaxation of a slab, 5 runs (64 to 160 atoms): 43 to 698 s each on 16 vCPUs (AMD EPYC, Intel Xeon)."]}